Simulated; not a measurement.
{"material": "amorphous Si₄₆Al₂₉Zr₂₅ oxide", "family": "silicate glasses and oxynitrides", "design": {"base": "Si", "second": "Al", "second_percent": 29, "third": "Zr", "third_percent": 25, "fourth": null, "fourth_percent": 0, "nitrogen": 0}, "nominal_atomic_percent": {"Al": 10.16, "O": 64.97, "Si": 16.11, "Zr": 8.76}, "method": "One cell of this glass, which learned potentials quenched from the melt and DFT then relaxed. One cell's values scatter about the glass's. Springs kept the hot anions from pairing. So fast a quench leaves more disorder than a real glass has, and the composition may really crystallise or unmix. VASP then calculated the cells in r²SCAN+rVV10 at one k-point, without spin. A cell counts as relaxed if no force is over 0.15 eV/Å. A learned potential proposes how the ions follow a strain or a field, and directions in which it slides are pinned. That can leave one cell's modulus a fifth too high. The moduli are Voigt's averages, an upper bound. Neighbours are counted within 1.32 times the cation's usual distance to its three nearest anions, and their means are over the cations. The mean bond length averages each kind of bond's median. The formation energy is from the elements' crystals and molecules, whose runs had their own cutoff and k-meshes, with no correction. The electrons' responses are plain r²SCAN's. The spectrum is of independent electrons on a finer mesh, with the empty bands raised by HSE06's shift. Tauc's line is fitted where α is 30,000 to 200,000 per cm, and no gap is given where it ends well below the cells' lowest transitions. The index is at 633 nm, from ε∞ in a finite field, with that spectrum's dispersion.", "check_against_measurements": {"summary": "Against measurements on dense films and bulk glasses of oxides and oxynitrides, this method's mean error, and its root-mean-square error in a change, were: density 1% low and 5% (45 cases); Young's modulus 18% low and 21% (29 cases); index 1% high and 3% (34 cases); dielectric constant κ 3% low and 37% (76 cases); Tauc gap 13% low and 23% (31 cases, and 1 with no value). Over amorphous materials of all sorts, they were 1% high and 2% for 50 bond lengths, and 1% high and 13% for 53 coordination numbers. No formation energy or thermal conductivity was compared.", "properties": {"density": {"bar": "met", "least_change_taken_as_resolved": "12%"}, "Young's modulus": {"bar": "missed, with an error in a change of 21% (23% among films), against a bar of 11% and 64% for predicting no change", "least_change_taken_as_resolved": "26%"}, "refractive index": {"bar": "missed, with an error in a change of 4.1% among films, against a bar of 3.5% and 19% for predicting no change", "least_change_taken_as_resolved": "7%"}, "dielectric constant κ": {"bar": "missed, with an error in a change of 37% (45% among films), against a bar of 15% and 90% for predicting no change", "least_change_taken_as_resolved": "57%"}, "Tauc gap": {"bar": "missed, with an error in a change of 23%, against a bar of 9% and 39% for predicting no change", "least_change_taken_as_resolved": "26%"}, "mean bond length": {"bar": "missed, with an error in a change of 2.7% among films, against a bar of 2% and 22% for predicting no change", "least_change_taken_as_resolved": "4%"}, "mean coordination number": {"bar": "missed, with an error in a change of 13% (15% among films), against a bar of 10% and 69% for predicting no change", "least_change_taken_as_resolved": "17%"}}}, "atoms_in_the_cell": {"Al": 10, "O": 65, "Si": 16, "Zr": 9}, "density_g_per_cm3": 3.401, "youngs_modulus_gpa": 89.505, "mean_coordination": 4.629, "mean_bond_length_angstrom": 1.828, "formation_energy_ev_per_atom": -3.173, "bulk_modulus_gpa": 70.398, "shear_modulus_gpa": 34.743, "failures": [], "structure_from_the_learned_potential": {"cubic_cell_side_angstrom": 10.852, "positions_angstrom": {"Al": [[9.549, 6.982, 5.247], [9.443, 2.145, 5.107], [0.357, 8.222, 8.001], [1.027, 3.598, 8.358], [9.536, 7.727, 10.154], [5.329, 5.487, 7.748], [3.808, 7.165, 0.928], [10.747, 3.329, 2.246], [6.314, 8.863, 2.799], [8.551, 9.821, 4.236]], "O": [[9.047, 3.297, 1.936], [3.386, 6.458, 10.274], [8.341, 3.211, 5.84], [8.292, 5.808, 5.487], [1.819, 7.163, 8.118], [8.29, 4.987, 7.911], [6.063, 1.81, 3.052], [5.744, 6.761, 6.658], [7.674, 7.802, 10.424], [8.74, 10.587, 7.264], [5.927, 5.501, 9.356], [1.68, 4.79, 9.385], [10.491, 1.493, 6.372], [2.274, 1.549, 6.281], [1.287, 4.183, 6.683], [6.023, 1.521, 5.634], [3.577, 10.46, 4.211], [10.071, 0.154, 2.177], [6.9, 8.932, 7.558], [2.022, 2.129, 8.793], [2.391, 6.835, 1.986], [10.018, 0.853, 8.973], [6.88, 2.002, 8.077], [1.174, 4.478, 2.195], [4.367, 2.382, 7.518], [8.202, 6.164, 1.69], [2.824, 7.905, 5.18], [6.161, 4.137, 6.702], [0.51, 2.298, 0.875], [8.125, 8.503, 2.958], [9.852, 6.075, 9.724], [0.131, 7.116, 6.304], [10.221, 3.514, 8.822], [8.72, 10.061, 10.584], [8.607, 8.533, 5.61], [3.551, 5.534, 7.655], [9.356, 8.163, 8.189], [4.915, 9.201, 5.968], [1.237, 9.36, 2.629], [6.331, 9.536, 1.211], [4.628, 8.347, 8.488], [3.887, 4.826, 2.713], [5.464, 6.912, 1.269], [3.314, 8.839, 0.389], [10.277, 10.005, 4.489], [3.332, 2.438, 4.025], [10.068, 7.889, 1.115], [3.416, 1.159, 1.957], [10.051, 6.9, 3.598], [3.347, 10.735, 8.075], [0.335, 8.415, 9.834], [6.407, 10.246, 9.682], [6.465, 3.775, 1.186], [4.142, 0.906, 10.289], [10.656, 2.932, 4.052], [0.47, 9.891, 7.398], [1.244, 10.682, 0.154], [8.232, 4.263, 10.406], [3.637, 3.353, 0.516], [6.711, 10.195, 4.015], [8.351, 0.932, 4.421], [4.825, 8.297, 3.457], [1.355, 0.869, 3.684], [8.161, 1.755, 0.039], [2.062, 5.191, 4.433]], "Si": [[5.487, 8.261, 7.14], [7.867, 4.604, 6.417], [5.858, 2.469, 6.924], [3.99, 8.936, 4.674], [10.354, 0.293, 7.442], [6.692, 0.991, 4.244], [2.987, 0.901, 3.491], [9.246, 4.718, 9.189], [3.045, 1.401, 7.678], [8.413, 8.959, 7.165], [7.261, 9.341, 10.796], [0.316, 10.495, 3.276], [2.632, 5.989, 8.988], [7.959, 3.217, 0.787], [9.138, 7.272, 2.336], [2.355, 5.381, 2.784]], "Zr": [[4.65, 3.083, 2.17], [4.231, 9.9, 9.692], [1.598, 2.981, 5.11], [2.014, 6.372, 6.114], [1.286, 8.659, 0.796], [10.313, 0.688, 0.295], [2.575, 1.819, 0.098], [7.877, 0.754, 9.139], [6.73, 5.874, 0.247]]}}, "structure_relaxed_by_dft": {"cubic_cell_side_angstrom": 10.801, "positions_angstrom": {"Al": [[9.541, 6.927, 5.225], [9.347, 2.087, 4.996], [0.391, 8.189, 7.965], [1.065, 3.623, 8.399], [9.495, 7.739, 10.092], [5.343, 5.445, 7.712], [3.851, 7.191, 1.074], [10.689, 3.33, 2.219], [6.179, 8.614, 2.634], [8.427, 9.69, 4.156]], "O": [[8.99, 3.257, 1.914], [3.499, 6.425, 10.348], [8.247, 3.138, 5.75], [8.289, 5.74, 5.415], [1.858, 7.131, 8.159], [8.256, 4.904, 7.835], [6.0, 1.761, 2.994], [5.742, 6.724, 6.625], [7.632, 7.779, 10.391], [8.726, 10.547, 7.165], [5.94, 5.488, 9.32], [1.731, 4.791, 9.449], [10.446, 1.5, 6.254], [2.233, 1.516, 6.272], [1.298, 4.176, 6.717], [5.94, 1.452, 5.567], [3.514, 10.449, 4.253], [10.013, 0.134, 2.119], [6.871, 8.92, 7.506], [2.032, 2.135, 8.778], [2.362, 6.846, 2.021], [10.016, 0.863, 8.875], [6.865, 2.009, 7.98], [1.158, 4.489, 2.177], [4.342, 2.379, 7.47], [8.221, 6.044, 1.649], [2.772, 7.869, 5.217], [6.117, 4.112, 6.617], [0.519, 2.308, 0.86], [8.024, 8.351, 2.903], [9.779, 6.077, 9.661], [0.141, 7.063, 6.334], [10.205, 3.511, 8.834], [8.722, 10.005, 10.481], [8.552, 8.438, 5.566], [3.573, 5.502, 7.692], [9.323, 8.16, 8.158], [4.886, 9.146, 5.93], [1.259, 9.334, 2.632], [6.319, 9.591, 1.191], [4.617, 8.291, 8.473], [3.882, 4.886, 2.711], [5.572, 7.078, 1.399], [3.335, 8.815, 0.442], [10.157, 9.909, 4.429], [3.257, 2.47, 4.04], [10.023, 7.859, 1.107], [3.356, 1.18, 1.979], [10.042, 6.848, 3.573], [3.35, 10.676, 8.061], [0.353, 8.406, 9.785], [6.399, 10.222, 9.599], [6.417, 3.778, 1.184], [4.155, 0.924, 10.262], [10.56, 2.936, 4.003], [0.508, 9.844, 7.314], [1.267, 10.652, 0.139], [8.165, 4.255, 10.344], [3.64, 3.367, 0.539], [6.608, 10.048, 3.93], [8.257, 0.859, 4.345], [4.646, 8.271, 3.387], [1.286, 0.879, 3.694], [8.107, 1.744, 10.799], [2.026, 5.16, 4.447]], "Si": [[5.464, 8.224, 7.109], [7.825, 4.543, 6.337], [5.817, 2.439, 6.832], [3.909, 8.911, 4.666], [10.343, 0.301, 7.343], [6.596, 0.887, 4.172], [2.921, 0.924, 3.511], [9.197, 4.706, 9.139], [3.032, 1.39, 7.652], [8.383, 8.92, 7.105], [7.244, 9.336, 10.732], [0.277, 10.432, 3.254], [2.702, 5.986, 9.057], [7.9, 3.193, 0.766], [9.112, 7.19, 2.312], [2.324, 5.385, 2.806]], "Zr": [[4.613, 3.094, 2.202], [4.244, 9.864, 9.679], [1.515, 2.955, 5.132], [2.032, 6.306, 6.161], [1.304, 8.63, 0.799], [10.278, 0.701, 0.25], [2.569, 1.83, 0.113], [7.863, 0.762, 9.026], [6.704, 5.859, 0.27]]}}, "run_times": ["melt and quench on the learned potential PET-MAD-S 1.6 (with VASP's single points, to correct its pressure), 6 runs (97 to 100 atoms): 5,548 to 5,999 s each on 4 vCPUs (AMD EPYC).", "r²SCAN+rVV10 relaxation in VASP, 6 runs (97 to 100 atoms): 183 to 975 s each on 16 vCPUs (AMD EPYC, Intel Xeon).", "r²SCAN response to a field in VASP, 4 runs (97 to 100 atoms): 642 to 4,913 s each on 16 vCPUs (AMD EPYC, Intel Xeon).", "r²SCAN+rVV10 force constants in VASP, 4 runs (97 to 100 atoms): 463 to 1,897 s each on 16 vCPUs (AMD EPYC, Intel Xeon).", "r²SCAN+rVV10 elastic constants in VASP, 6 runs (97 to 100 atoms): 633 to 1,080 s each on 16 vCPUs (AMD EPYC, Intel Xeon).", "HSE06 levels in VASP, 4 runs (97 to 100 atoms): 118 to 260 s each on 16 vCPUs (AMD EPYC, Intel Xeon).", "r²SCAN optical spectrum in VASP, 4 runs (97 to 100 atoms): 550 to 1,197 s each on 16 vCPUs (AMD EPYC)."]}